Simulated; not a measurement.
{"material": "In₀.₁₂₅Al₀.₈₇₅N/AlN on In₀.₁₂₅Al₀.₈₇₅N(0001)", "family": "junctions of wurtzite nitrides and oxides", "design": {"substrate": "In0.125Al0.875N", "face": "0001", "first": "In0.125Al0.875N", "second": "AlN"}, "junction": "In₀.₁₂₅Al₀.₈₇₅N/AlN on In₀.₁₂₅Al₀.₈₇₅N(0001)", "substrate": "In0.125Al0.875N", "face": "0001", "method": "VASP. Each layer is strained to the substrate's lattice and relaxed in r²SCAN+rVV10. Its band edges are HSE06's, plus the shift that spin–orbit coupling gives the valence edge in r²SCAN. A superlattice of the two, relaxed in r²SCAN, lines them up. An alloy's conduction edge is the centre of its lowest unfolded valley.", "check_against_measurements": {"summary": "Against ten measured wurtzite junctions, all with GaN or ZnO as one side, changes in the barrier for holes were worse than predicting none. That comes from ScAlN on GaN, which missed a second-hand value (Jin et al., 2020, as quoted by Lonergan et al., 2026) by 0.79 eV. Our DFT code gives the same barrier within 0.01, and the cause is unchecked. Scandium was left out of these rules after that was seen. The other nine missed by 0.07 on average, where their measured barriers average only 0.11 and none is over 0.25, so they miss the bar too. Of four barriers for electrons, two came out at about half the measured value, and one at over twice it. Larger barriers are unchecked, and the gaps weren't scored.", "properties": {"barrier for electrons": {"bar": "missed, with only four measured junctions against the six needed, which were 0.18 eV off on barriers that average 0.33", "least_change_taken_as_resolved": "0.35 eV"}, "barrier for holes": {"bar": "missed, with an error in a change of 0.25 eV, or 0.09 without one junction with scandium, where predicting no change has 0.17 and the bar is half of that", "least_change_taken_as_resolved": "0.35 eV"}}, "failed": {"barrier for holes, counting one junction with scandium, which was then left out of the family": "an error in a change of 0.25 eV, against a bar of 0.09 and 0.17 for predicting no change"}}, "limits": "The atoms are at rest and the interfaces abrupt. Each layer is taken as coherent and uniform, whether or not it could be grown so. This method's gaps are mostly too small, by up to about 0.3 eV in cubic III–V compounds, 0.5 in cubic II–VI ones and 0.9 in ZnO, so it can close a narrow gap that is really open. On this polar face the layers' polarisation gives them fields. The barriers are the steps at the interfaces, without those. An alloy's small cell can split its top valence bands without any strain, which lifts its valence edge. The small cell also mixes the valleys, so the conduction edge can lie 0.3 eV above the cell's lowest level, and is then uncertain by about 0.1. The line-up is the mean over two cuts of the alloy's cell, of which the first is shown.", "definition": "A barrier is the step in energy that a carrier meets in passing from the first layer into the second, as the mean of the superlattice's two interfaces. For electrons it is the second layer's conduction edge less the first's, and for holes the first layer's valence edge less the second's.", "barriers_eV": {"HSE06": {"electrons": 0.784, "holes": 0.071}, "HSE06 with spin–orbit coupling": {"electrons": 0.784, "holes": 0.071}}, "alignment_as_calculated": "of type I, with both carriers in the first layer, though its smaller barrier is near enough to zero for the method's error to change the type", "fields_along_0001_in_the_superlattices_layers_MV_per_cm": [-2.3, 3.4], "first_layer": {"material": "In0.125Al0.875N", "cell": "one special quasirandom structure of 32 atoms", "unstrained_a_by_Vegards_law_A": 3.157, "mean_strain_in_plane_percent": 0.0, "strain_along_growth_axis_percent": 0.14, "mean_tensile_stress_in_plane_GPa": 0.1, "mean_bond_lengths_A": {"Al–N": 1.902, "In–N": 2.092}, "band_gap_eV": {"HSE06": 4.397, "HSE06 with spin–orbit coupling": 4.397}, "HSE06_valleys_above_conduction_edge_eV": {"Γ": [0.0], "U": [1.39, 1.42, 1.39], "K": [1.7], "M": [2.23, 2.25, 2.23]}, "r2SCAN_splitting_of_top_two_valence_bands_by_strain_and_the_cells_low_symmetry_eV": 0.103, "structure_before_relaxing": {"cell_A": [[6.314, 0.0, 0.0], [-3.157, 5.468, 0.0], [0.0, 0.0, 10.126]], "symbols": ["In", "N", "Al", "N", "Al", "N", "Al", "N", "Al", "N", "In", "N", "Al", "N", "Al", "N", "Al", "N", "Al", "N", "Al", "N", "Al", "N", "Al", "N", "Al", "N", "Al", "N", "Al", "N"], "positions_A": [[0.0, 1.823, 1.266], [0.0, 1.823, 3.164], [1.578, 0.911, 3.797], [1.578, 0.911, 0.633], [0.0, 1.823, 6.329], [0.0, 1.823, 8.227], [1.578, 0.911, 8.86], [1.578, 0.911, 5.696], [-1.578, 4.557, 1.266], [-1.578, 4.557, 3.164], [0.0, 3.645, 3.797], [0.0, 3.645, 0.633], [-1.578, 4.557, 6.329], [-1.578, 4.557, 8.227], [0.0, 3.645, 8.86], [0.0, 3.645, 5.696], [3.157, 1.823, 1.266], [3.157, 1.823, 3.164], [4.736, 0.911, 3.797], [4.736, 0.911, 0.633], [3.157, 1.823, 6.329], [3.157, 1.823, 8.227], [4.736, 0.911, 8.86], [4.736, 0.911, 5.696], [1.578, 4.557, 1.266], [1.578, 4.557, 3.164], [3.157, 3.645, 3.797], [3.157, 3.645, 0.633], [1.578, 4.557, 6.329], [1.578, 4.557, 8.227], [3.157, 3.645, 8.86], [3.157, 3.645, 5.696]]}, "structure_after_relaxing": {"cell_A": [[6.314, 0.0, 0.0], [-3.157, 5.468, 0.0], [0.0, 0.0, 10.14]], "symbols": ["In", "N", "Al", "N", "Al", "N", "Al", "N", "Al", "N", "In", "N", "Al", "N", "Al", "N", "Al", "N", "Al", "N", "Al", "N", "Al", "N", "Al", "N", "Al", "N", "Al", "N", "Al", "N"], "positions_A": [[-0.0, 1.81, 1.235], [-0.0, 1.687, 3.346], [1.587, 0.896, 3.833], [1.715, 0.851, 0.552], [0.0, 1.79, 6.371], [-0.0, 1.806, 8.286], [1.603, 0.905, 8.821], [1.589, 0.891, 5.75], [-1.585, 4.575, 1.192], [-1.702, 4.642, 3.092], [0.0, 3.694, 3.849], [0.0, 3.791, 0.571], [-1.603, 4.553, 6.381], [-1.604, 4.555, 8.263], [-0.0, 3.663, 8.807], [0.0, 3.642, 5.969], [3.157, 1.812, 1.239], [3.157, 1.82, 3.19], [4.727, 0.896, 3.833], [4.599, 0.851, 0.552], [3.157, 1.825, 6.317], [3.157, 1.835, 8.212], [4.711, 0.905, 8.821], [4.725, 0.891, 5.75], [1.585, 4.575, 1.192], [1.702, 4.642, 3.092], [3.157, 3.664, 3.759], [3.157, 3.632, 0.629], [1.603, 4.553, 6.381], [1.604, 4.555, 8.263], [3.157, 3.634, 8.86], [3.157, 3.647, 5.695]]}}, "second_layer": {"material": "AlN", "cell": "four atoms", "unstrained_a_by_Vegards_law_A": 3.102, "mean_strain_in_plane_percent": 1.77, "strain_along_growth_axis_percent": -1.05, "mean_tensile_stress_in_plane_GPa": 8.2, "mean_bond_lengths_A": {"Al–N": 1.905}, "band_gap_eV": {"HSE06": 5.252, "HSE06 with spin–orbit coupling": 5.252}, "HSE06_valleys_above_conduction_edge_eV": {"Γ": [-0.0], "U": [0.93, 0.93, 0.93], "K": [1.09], "M": [1.55, 1.55, 1.55]}, "r2SCAN_splitting_of_top_two_valence_bands_eV": 0.442, "structure_before_relaxing": {"cell_A": [[3.157, 0.0, 0.0], [-1.578, 2.734, 0.0], [0.0, 0.0, 4.918]], "symbols": ["Al", "N", "Al", "N"], "positions_A": [[0.0, 1.823, 1.229], [0.0, 1.823, 3.074], [1.578, 0.911, 3.688], [1.578, 0.911, 0.615]]}, "structure_after_relaxing": {"cell_A": [[3.157, 0.0, 0.0], [-1.578, 2.734, 0.0], [0.0, 0.0, 4.918]], "symbols": ["Al", "N", "Al", "N"], "positions_A": [[0.0, 1.823, 1.201], [-0.0, 1.823, 3.102], [1.578, 0.911, 3.66], [1.578, 0.911, 0.643]]}}, "superlattice_before_relaxing": {"cell_A": [[6.314, 0.0, 0.0], [-3.157, 5.468, 0.0], [0.0, 0.0, 29.964]], "symbols": ["In", "N", "Al", "N", "Al", "N", "Al", "N", "Al", "N", "In", "N", "Al", "N", "Al", "N", "Al", "N", "Al", "N", "Al", "N", "Al", "N", "Al", "N", "Al", "N", "Al", "N", "Al", "N", "In", "N", "Al", "N", "Al", "N", "In", "N", "Al", "N", "Al", "N", "Al", "N", "Al", "N", "Al", "N", "Al", "N", "Al", "N", "Al", "N", "Al", "N", "Al", "N", "Al", "N", "Al", "N", "Al", "N", "Al", "N", "Al", "N", "Al", "N", "Al", "N", "Al", "N", "Al", "N", "Al", "N", "Al", "N", "Al", "N", "Al", "N", "Al", "N", "Al", "N", "Al", "N", "Al", "N", "Al", "N"], "positions_A": [[-0.0, 1.81, 1.235], [-0.0, 1.687, 3.346], [1.587, 0.896, 3.833], [1.715, 0.851, 0.552], [-0.0, 1.79, 6.371], [-0.0, 1.806, 8.286], [1.603, 0.905, 8.821], [1.589, 0.891, 5.75], [-1.585, 4.575, 1.192], [-1.702, 4.642, 3.092], [0.0, 3.694, 3.849], [0.0, 3.791, 0.571], [-1.603, 4.553, 6.381], [-1.604, 4.555, 8.263], [0.0, 3.663, 8.807], [0.0, 3.642, 5.969], [3.157, 1.812, 1.239], [3.157, 1.82, 3.19], [4.727, 0.896, 3.833], [4.599, 0.851, 0.552], [3.157, 1.825, 6.317], [3.157, 1.835, 8.212], [4.711, 0.905, 8.821], [4.725, 0.891, 5.75], [1.585, 4.575, 1.192], [1.702, 4.642, 3.092], [3.157, 3.664, 3.759], [3.157, 3.632, 0.629], [1.603, 4.553, 6.381], [1.604, 4.555, 8.263], [3.157, 3.634, 8.86], [3.157, 3.647, 5.695], [-0.0, 1.81, 11.375], [-0.0, 1.687, 13.486], [1.587, 0.896, 13.973], [1.715, 0.851, 10.692], [-1.585, 4.575, 11.332], [-1.702, 4.642, 13.232], [0.0, 3.694, 13.99], [0.0, 3.791, 10.711], [3.157, 1.812, 11.379], [3.157, 1.82, 13.33], [4.727, 0.896, 13.973], [4.599, 0.851, 10.692], [1.585, 4.575, 11.332], [1.702, 4.642, 13.232], [3.157, 3.664, 13.899], [3.157, 3.632, 10.769], [-0.0, 1.823, 16.411], [-0.0, 1.823, 18.313], [1.578, 0.911, 18.87], [1.578, 0.911, 15.853], [-0.0, 1.823, 21.329], [-0.0, 1.823, 23.231], [1.578, 0.911, 23.788], [1.578, 0.911, 20.772], [-0.0, 1.823, 26.247], [-0.0, 1.823, 28.149], [1.578, 0.911, 28.706], [1.578, 0.911, 25.69], [-1.578, 4.557, 16.411], [-1.578, 4.557, 18.313], [-0.0, 3.645, 18.87], [-0.0, 3.645, 15.853], [-1.578, 4.557, 21.329], [-1.578, 4.557, 23.231], [-0.0, 3.645, 23.788], [-0.0, 3.645, 20.772], [-1.578, 4.557, 26.247], [-1.578, 4.557, 28.149], [-0.0, 3.645, 28.706], [-0.0, 3.645, 25.69], [3.157, 1.823, 16.411], [3.157, 1.823, 18.313], [4.736, 0.911, 18.87], [4.736, 0.911, 15.853], [3.157, 1.823, 21.329], [3.157, 1.823, 23.231], [4.736, 0.911, 23.788], [4.736, 0.911, 20.772], [3.157, 1.823, 26.247], [3.157, 1.823, 28.149], [4.736, 0.911, 28.706], [4.736, 0.911, 25.69], [1.578, 4.557, 16.411], [1.578, 4.557, 18.313], [3.157, 3.645, 18.87], [3.157, 3.645, 15.853], [1.578, 4.557, 21.329], [1.578, 4.557, 23.231], [3.157, 3.645, 23.788], [3.157, 3.645, 20.772], [1.578, 4.557, 26.247], [1.578, 4.557, 28.149], [3.157, 3.645, 28.706], [3.157, 3.645, 25.69]]}, "superlattice_after_relaxing": {"cell_A": [[6.314, 0.0, 0.0], [-3.157, 5.468, 0.0], [0.0, 0.0, 29.964]], "symbols": ["In", "N", "Al", "N", "Al", "N", "Al", "N", "Al", "N", "In", "N", "Al", "N", "Al", "N", "Al", "N", "Al", "N", "Al", "N", "Al", "N", "Al", "N", "Al", "N", "Al", "N", "Al", "N", "In", "N", "Al", "N", "Al", "N", "In", "N", "Al", "N", "Al", "N", "Al", "N", "Al", "N", "Al", "N", "Al", "N", "Al", "N", "Al", "N", "Al", "N", "Al", "N", "Al", "N", "Al", "N", "Al", "N", "Al", "N", "Al", "N", "Al", "N", "Al", "N", "Al", "N", "Al", "N", "Al", "N", "Al", "N", "Al", "N", "Al", "N", "Al", "N", "Al", "N", "Al", "N", "Al", "N", "Al", "N"], "positions_A": [[0.0, 1.81, 1.258], [0.0, 1.692, 3.37], [1.588, 0.902, 3.844], [1.714, 0.852, 0.586], [0.0, 1.793, 6.366], [0.0, 1.807, 8.28], [1.603, 0.906, 8.803], [1.589, 0.894, 5.76], [-1.589, 4.581, 1.222], [-1.706, 4.647, 3.119], [-0.0, 3.699, 3.854], [-0.0, 3.797, 0.628], [-1.602, 4.556, 6.378], [-1.604, 4.557, 8.258], [0.0, 3.665, 8.788], [-0.0, 3.645, 5.976], [3.157, 1.818, 1.256], [3.157, 1.825, 3.21], [4.726, 0.902, 3.844], [4.6, 0.852, 0.586], [3.157, 1.828, 6.316], [3.157, 1.837, 8.208], [4.711, 0.907, 8.803], [4.725, 0.894, 5.76], [1.589, 4.581, 1.222], [1.706, 4.647, 3.119], [3.157, 3.667, 3.775], [3.157, 3.641, 0.656], [1.602, 4.556, 6.378], [1.604, 4.557, 8.258], [3.157, 3.636, 8.842], [3.157, 3.649, 5.706], [0.0, 1.81, 11.339], [0.0, 1.688, 13.454], [1.589, 0.898, 13.926], [1.716, 0.852, 10.673], [-1.586, 4.576, 11.3], [-1.706, 4.643, 13.199], [-0.0, 3.697, 13.933], [-0.0, 3.793, 10.693], [3.157, 1.815, 11.347], [3.157, 1.823, 13.295], [4.725, 0.898, 13.926], [4.598, 0.852, 10.673], [1.586, 4.576, 11.3], [1.706, 4.643, 13.199], [3.157, 3.663, 13.859], [3.157, 3.634, 10.748], [-0.0, 1.787, 16.428], [-0.0, 1.797, 18.325], [1.579, 0.907, 18.892], [1.593, 0.889, 15.837], [-0.0, 1.822, 21.333], [-0.0, 1.823, 23.226], [1.575, 0.91, 23.791], [1.582, 0.91, 20.78], [-0.0, 1.827, 26.258], [0.0, 1.831, 28.166], [1.603, 0.909, 28.679], [1.574, 0.913, 25.684], [-1.598, 4.554, 16.46], [-1.597, 4.556, 18.344], [-0.0, 3.635, 18.858], [-0.0, 3.642, 16.054], [-1.574, 4.552, 21.333], [-1.575, 4.556, 23.226], [-0.0, 3.643, 23.791], [-0.0, 3.64, 20.762], [-1.583, 4.555, 26.236], [-1.586, 4.555, 28.125], [-0.0, 3.675, 28.7], [-0.0, 3.645, 25.683], [3.157, 1.819, 16.406], [3.157, 1.821, 18.309], [4.735, 0.907, 18.892], [4.721, 0.889, 15.837], [3.157, 1.817, 21.348], [3.157, 1.819, 23.237], [4.739, 0.91, 23.791], [4.732, 0.91, 20.78], [3.157, 1.831, 26.225], [3.157, 1.838, 28.106], [4.711, 0.909, 28.679], [4.74, 0.913, 25.684], [1.598, 4.554, 16.46], [1.597, 4.556, 18.344], [3.157, 3.636, 18.907], [3.157, 3.644, 15.798], [1.574, 4.552, 21.333], [1.575, 4.556, 23.226], [3.157, 3.647, 23.779], [3.157, 3.637, 20.791], [1.583, 4.555, 26.236], [1.586, 4.555, 28.125], [3.157, 3.644, 28.705], [3.157, 3.65, 25.666]]}, "run_times": ["r²SCAN+rVV10 relaxation of a strained layer in VASP, 2 runs (4 to 32 atoms): 85 to 1,629 s each on 16 vCPUs (AMD EPYC).", "r²SCAN and HSE06 levels of a strained layer in VASP, 2 runs (4 to 32 atoms): 112 to 1,146 s each on 16 vCPUs (AMD EPYC).", "r²SCAN levels of a strained layer, without and with spin–orbit coupling, in VASP, 2 runs (4 to 32 atoms): 36 to 688 s each on 16 vCPUs (AMD EPYC).", "r²SCAN relaxation of the superlattice in VASP, 2 runs (96 atoms): 621 to 731 s each on 60 vCPUs (Intel Xeon)."]}